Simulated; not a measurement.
{"formula": "Mg2MnO2(BO3)", "space_group": "Pbam", "property": "relaxed structure and formation energy", "method": {"name": "r²SCAN+U (U = 1.7 eV on Mn)", "program": "dft", "known_error": "On oxides and halides with a U in our tests, it missed measured formation enthalpies by 0.03 eV per atom and volumes by 1% on average. Its competing phases and elements may have used any of our builds. Put on one zero, their energies agreed within 0.13 meV per atom in nine of ten, but about one magnetic run in fifty ended in another state."}, "notes": ["A learned potential took the relaxation's first steps, and DFT finished it. No distortion of lower symmetry was looked for, except any that an order of spins or orbitals brings, so the crystal may be unstable against one.", "The hull is built from a list of measured and predicted phases of these elements, in the same method. Most of those were relaxed by a learned potential and then loosely by DFT, which in a few left the potential's cell as it was.", "The energies of the metals with a U, and of O₂, F₂ and Cl₂, each have a shift that is fitted to measured formation enthalpies.", "A label such as Mg1 counts that element's sites, in the structure's order.", "The formation energy is relative to hcp Mg, Mn's fitted energy, α-rhombohedral B and O₂'s fitted energy.", "Our list of phases has no other structure of this formula, so none was compared.", "Its gap is called direct or indirect in the zone of the magnetic cell, which is twice as large as the crystal's primitive cell and folds its bands.", "In our tests on oxides, the gap in r²SCAN with a U missed measured ones by 0.5 eV on average, and was about as often too wide as too narrow.", "r²SCAN+U can choose the wrong magnetic order, or give one to a crystal that really has none."], "caution": "Some of these results are doubtful; see the notes after them.", "structure": {"cell": {"a": 9.148, "b": 12.634, "c": 2.953}, "sites": [["Mg", "2a", 0, 0, 0], ["Mg", "2d", 0, 0.5, 0.5], ["Mg", "4g", 0.006, 0.2798, 0], ["Mn", "4h", 0.2424, 0.115, 0.5], ["B", "4h", 0.2198, 0.8598, 0.5], ["O", "4g", 0.1136, 0.1422, 0], ["O", "4g", 0.1184, 0.5787, 0], ["O", "4h", 0.1286, 0.3579, 0.5], ["O", "4h", 0.1411, 0.7662, 0.5], ["O", "4h", 0.1442, 0.954, 0.5]], "relaxed_in": "r²SCAN+U (U = 1.7 eV on Mn)", "before_relaxation": {"source": "a guess, made by putting other elements into another crystal's structure, and relaxing or resizing it with learned potentials", "space_group": "Pbam", "cell": {"a": 9.137, "b": 12.605, "c": 2.961}, "sites": [["Mg", "2a", 0, 0, 0], ["Mg", "2d", 0, 0.5, 0.5], ["Mg", "4g", 0.0074, 0.2805, 0], ["Mn", "4h", 0.2422, 0.1151, 0.5], ["B", "4h", 0.2181, 0.8595, 0.5], ["O", "4g", 0.1147, 0.1422, 0], ["O", "4g", 0.1185, 0.5783, 0], ["O", "4h", 0.1298, 0.3578, 0.5], ["O", "4h", 0.1389, 0.7659, 0.5], ["O", "4h", 0.1426, 0.954, 0.5]]}}, "values": {"formation_energy_eV_per_atom": -2.737, "energy_above_hull_meV_per_atom": 0, "band_gap_eV": 1.39, "gap_is_direct": true, "least_direct_gap_eV": 1.39, "density_g_per_cm3": 3.78, "volume_Å3_per_atom": 9.48, "magnetic_order": "antiferromagnetic", "kind_of_order_is_decided_in_this_method": true, "net_moment_μB_per_formula_unit": 0.0, "dimensions_of_bonding": 3, "is_polar": false, "nearest_neighbours_Å": {"B–O": 1.38, "Mn–O": 1.92, "Mg–O": 2.0}, "neighbours": {"Mg1 and Mg3": "6 O at 2.00 to 2.12 Å [MgO₆ octahedron, angles 84 to 98°]", "Mg2": "6 O (4 at 2.08 and 2 at 2.15 Å) [MgO₆ octahedron, angles 83 to 97°]", "Mn": "6 O at 1.92 to 2.22 Å [MnO₆ octahedron, uneven bonds, angles 82 to 101°]", "B": "3 O (2 at 1.38 and 1 at 1.39 Å)", "O1": "2 Mn at 1.92 Å and 2 Mg at 2.00 and 2.08 Å", "O2": "2 Mn at 2.00 Å and 3 Mg (2 at 2.08 and 1 at 2.12 Å)", "O3": "1 B at 1.39 Å and 3 Mg (2 at 2.10 and 1 at 2.15 Å)", "O4 and O5": "1 B at 1.38 Å, 2 Mg at 2.06 to 2.08 Å and 1 Mn at 2.19 to 2.22 Å"}, "shortest_distances_of_other_pairs_Å": {"Mg–Mn": 2.77, "Mg–Mg": 2.95, "Mn–Mn": 2.95}, "lowest_mixture_of_other_formulas": [{"formula": "Mg3(BO3)2", "space_group": "Pnnm", "share_of_atoms": 0.611, "formation_energy_eV_per_atom": -2.965, "structure_is_from": "the Materials Project"}, {"formula": "MgMn2O4", "space_group": "I4_1/amd", "share_of_atoms": 0.389, "formation_energy_eV_per_atom": -2.335, "structure_is_from": "the Materials Project"}], "energy_above_that_mixture_meV_per_atom": -17}, "measured": ["Measured: density 3.8 g/cm³ (fredrikssonite, calculated from X-ray cell)."], "notes_on_the_results": {"notes": ["Through its 6 O, Mg1 shares edges with 2 Mg and 4 Mn, and corners with 2 Mg (Mg–O–Mg 120°) and 4 B. Through its 6 O, Mg2 shares edges with 6 Mg and 2 Mn, and corners with 4 Mn and 2 B. Through its 6 O, Mg3 shares edges with 4 Mg and 2 Mn, and corners with 1 Mg (Mg–O–Mg 120°), 2 Mn and 4 B. Through its 6 O, Mn shares edges with 5 Mg and 2 Mn, and corners with 4 Mg and 2 B. Through its 3 O, B shares corners with 7 Mg and 2 Mn.", "The relaxed crystal is itself among the listed phases, one built by analogy with a form of Mg₂FeBO₅.", "Occupations of the d shells' natural orbitals, out of 1 for each spin, with U = 1.7 eV on Mn: Mn, majority 1.00 × 3, 0.99, 0.45 and minority 0.24, 0.16, 0.09, 0.07, 0.06.", "The electrons with a U may settle in several states, and this is the lowest that a search found in this cell."]}, "run_times": {"relaxation_and_ground_state": ["The learned potential PET-OMat, first guess at the structure, which DFT may not use (36 atoms): 17 s on 4 vCPUs (AMD EPYC).", "r²SCAN+U single point, 2 runs (36 atoms, 28 k-points, spin-polarised): 32 to 44 s each on 4 vCPUs (AMD EPYC).", "r²SCAN+U single point, 22 runs (spin-polarised): from 12 s (36 atoms, 60 k-points, light settings) to 2.2 min (72 atoms, 60 k-points) on 16 vCPUs, summing to 11 min.", "r²SCAN+U search for the lowest filling of the orbitals, 2 runs (spin-polarised, light settings): 56 s (72 atoms, 4 k-points) and 72 s (36 atoms, 10 k-points) on 4 vCPUs (AMD EPYC).", "r²SCAN+U relaxation, 3 runs (spin-polarised): from 26 s (36 atoms, 60 k-points, 6 steps) to 38 s (72 atoms, 16 k-points, 5 steps) on 16 vCPUs (AMD EPYC), summing to 94 s.", "r²SCAN+U single point with band energies, 2 runs (72 atoms, 60 k-points, spin-polarised): 51 s (bands at 4 k-points) and 1.7 min (bands at 56 k-points) on 16 vCPUs (AMD EPYC).", "Together these used 4.3 vCPU-hours."]}}